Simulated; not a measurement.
{"formula": "Ba3Pt7Sn2", "space_group": "R-3m", "property": "orbital make-up of the electronic states", "method": {"name": "r²SCAN, with Löwdin's projections of the states", "program": "our DFT code", "known_error": "In our tests on 61 crystals, our DFT code and VASP agreed within 0.05 eV on a centre and 1 point on a share nine times in ten, but another choice of orbitals often changes a share by 10 to 60% of itself, and typically moves a centre by 0.1 eV, or by 0.3 for an early metal's d and 0.7 for a metal's p."}, "notes": ["Our DFT code projects the states on free atoms' orbitals, made orthogonal by Löwdin's method, and our own script averages over energy, so counts and shares are approximate.", "A shell's centre is the mean energy of the middle 80% of its filled states, over all its element's atoms, and its marks are the means around their 10% and 90% points. Its count includes its share of the bonds, so a formally empty shell has one too.", "Energies are from the Fermi level, and states are counted down to −12 eV, or −17 for Ba 5p, Sn 5s and Sn 5p. A shell may have gaps between its marks, so its centre is a mean and needn't be a level. Weight in a distant band can pull a mark far out, and the centre too.", "Densities of states are of both spins, and are converged to about 5%, except beside narrow peaks and in dips. Those at the Fermi level are averaged over about 0.1 eV, so beside a steep edge they take in its tail.", "The rest of the states lies in shells that aren't named, such as most elements' outer s, or in no orbital, as between the atoms. Most metals' empty p shells aren't projected on, so their neighbours' counts and shares take in part of that weight.", "The empty d shell of Ba is projected on for the shares, and not for the counts.", "The d shell of Ba is wide enough to take in part of the neighbours' states, so its weight at the Fermi level can be too high.", "These states are calculated without spin–orbit coupling, which would split Ba 5p, Pt 5d and Sn 5p."], "structure": {"cell": {"a": 5.86, "c": 26.443}, "sites": [["Ba", "3a", 0, 0, 0], ["Ba", "6c", 0, 0, 0.1424], ["Pt", "3b", 0, 0, 0.5], ["Pt", "18h", 0.1607, 0.8393, 0.4131], ["Sn", "6c", 0, 0, 0.3293]], "relaxed_in": "r²SCAN", "starting_structure": "a calculated one from the Alexandria database"}, "values": {"filled_shells": {"Ba 5p": {"electrons_per_atom": 6.0, "centre_eV": -13.58, "lower_mark_eV": -14.2, "upper_mark_eV": -12.2}, "Pt 5d": {"electrons_per_atom": 9.2, "centre_eV": -3.14, "lower_mark_eV": -4.9, "upper_mark_eV": -1.5}, "Sn 5s": {"electrons_per_atom": 1.5, "centre_eV": -8.2, "lower_mark_eV": -10.5, "upper_mark_eV": -1.9}, "Sn 5p": {"electrons_per_atom": 2.8, "centre_eV": -4.25, "lower_mark_eV": -8.0, "upper_mark_eV": -0.6}}, "states_at_the_fermi_level_per_eV_per_atom": 0.36, "mean_states_per_eV_per_atom_in_ranges_from_the_fermi_level": {"−1.5 to 0 eV": 0.49, "−0.3 to 0 eV": 0.37, "0 to 0.3 eV": 0.35, "0 to 1.5 eV": 0.47}, "shares_at_the_fermi_level_percent": {"Pt 5d": 38, "Ba 5d": 20, "Sn 5p": 16, "Sn 5s": 2, "the rest": 23}, "states_at_the_fermi_level_per_eV_per_atom_of_its_element": {"Ba 5d": 0.29, "Pt 5d": 0.24, "Sn 5s": 0.048, "Sn 5p": 0.35}}, "ground_state": {"method": "r²SCAN", "program": "our DFT code", "energy_above_hull_meV_per_atom": 75, "magnetic_order": "none"}, "notes_on_the_results": {"notes": ["Within 1.5 eV of the Fermi level the density of states, per eV and atom and averaged over about 0.1 eV, is highest (0.72) at the upper end of that range. Within 1.5 eV of the Fermi level it is lowest (0.31) at the lower end of that range."]}, "run_times": {"this_property": ["Our DFT code, r²SCAN single point with density of states, 2 runs (12 atoms, 7×7×7 k-mesh, 13×13×13 k-mesh for the density of states): 36 to 37 s each on 16 vCPUs (AMD EPYC).", "Of these, the runs added for the analysis of the shells (methods run: r²SCAN) used 9.6 vCPU-minutes.", "Of these, the runs added for the analysis of the Fermi level (methods run: r²SCAN) used 9.9 vCPU-minutes.", "A calculation may also rest on runs that weren't added for it."]}}